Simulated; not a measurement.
{"formula": "GdH3", "space_group": "P6_3/mmc", "property": "Mössbauer parameters", "of": {"nucleus": "155Gd"}, "method": {"name": "r²SCAN", "program": "dft", "known_error": "In our tests its isomer shifts missed 17 measured ones by 0.02 mm/s on average, of a range of 0.7."}, "notes": ["The parameters are for atoms at rest. Velocities are for the γ ray of 86.5 keV. The coupling is eQVzz, for the ground level's tabulated quadrupole moment Q of +1270 mb (Stone, IAEA, INDC(NDS)-0833, 2021).", "The isomer shift is against a source in SmPd₃, from the density at the nucleus by a straight line that is fitted to the measured shifts of 17 sites. Thirteen of those sites are in closely related silicides, and none is in an oxide. In our tests on three metals, Vzz was 0.4 to 1.6 times the measured one.", "Spin–orbit coupling is left out, which can move the gradients at and beside Gd. In our tests it moved some heavy elements' by next to nothing, and Bi's in Bi₂Se₃ by over half.", "The gradients are those of the magnetic state, whose order, uneven filling of the orbitals or slight distortion can give a site a gradient or an asymmetry that the structure's symmetry forbids.", "The remaining notes are on the crystal's structure and ground state.", "A real form can lie above another if it is made at high pressure or temperature. DFT can also misrank two forms, as r²SCAN puts rutile above anatase, and hcp Co above bcc.", "r²SCAN can choose the wrong magnetic order, or give one to a crystal that really has none."], "caution": "The crystal's structure or ground state is in some doubt; see the notes after the results.", "values": {"sites": {"Gd": {"isomer_shift_mm_per_s": 0.53, "quadrupole_coupling_mm_per_s": 3.82, "Vzz_1e21_V_per_m2": 8.67, "asymmetry": 0.01, "Vzz_axis": "along c (towards a neighbouring H)"}}}, "structure": {"cell": {"a": 3.72, "c": 6.701}, "sites": [["Gd", "2c", "1/3", "2/3", 0.25], ["H", "2b", 0, 0, 0.25], ["H", "4f", "1/3", "2/3", 0.5931]], "relaxed_in": "r²SCAN", "starting_structure": "a calculated one from the Materials Project"}, "ground_state": {"method": "r²SCAN", "program": "dft", "energy_above_hull_meV_per_atom": 6, "magnetic_order": "antiferromagnetic", "kind_of_order_is_decided_in_this_method": false}, "notes_on_the_results": {"notes": ["No hyperfine field is given, since in our tests at Eu and Gd its contact part was 3 to 8 times the whole measured field.", "The remaining notes are on the crystal's structure and ground state.", "The crystal lies 6 meV per atom above another structure of this formula, a measured one (COD 1520968) in space group P-3c1.", "The magnetic order is undecided, since the lowest states are too close to rank with confidence.", "In r²SCAN, a gap as narrow as this crystal's is often half the real one, or less."]}, "run_times": {"this_property": ["r²SCAN single point with electric field gradients, 2 runs (32 atoms, spin-polarised): 22 s (160 k-points) and 29 s (300 k-points) on 16 vCPUs (AMD EPYC)."]}}